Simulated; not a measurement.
{"formula": "Ta4InAlC2", "space_group": "P-6m2", "property": "electric field gradients and quadrupole couplings", "method": {"name": "r²SCAN", "program": "dft", "known_error": "In our tests on 74 crystals, 83 quadrupole couplings of various elements lay typically 10% from the measured ones, and within 25% four times in five, though small ones can be far off."}, "notes": ["The gradients are for atoms at rest. Vzz is the tensor's principal value of largest size. A coupling is the size of eQVzz/h, for the isotope's tabulated quadrupole moment Q (Stone, IAEA, INDC(NDS)-0833, 2021). A site's number counts its element's sites in the structure's order.", "Spin–orbit coupling is left out, which can move the gradients at and beside Ta and In. In our tests it moved some heavy elements' by next to nothing, and Bi's in Bi₂Se₃ by over half."], "caution": "Some of these results are doubtful; see the notes after them.", "structure": {"cell": {"a": 3.108, "c": 14.228}, "sites": [["Ta", "2g", 0, 0, 0.3443], ["Ta", "2h", "1/3", "2/3", 0.1704], ["In", "1a", 0, 0, 0], ["Al", "1d", "1/3", "2/3", 0.5], ["C", "2i", "2/3", "1/3", 0.2568]], "relaxed_in": "r²SCAN", "starting_structure": "a calculated one from the Open Quantum Materials Database"}, "values": {"sites": {"Ta1": {"Vzz_1e21_V_per_m2": 10.5, "asymmetry": 0.0, "isotope": "181Ta", "quadrupole_coupling_size_MHz": 808, "highest_NQR_line_MHz": 173}, "Ta2": {"Vzz_1e21_V_per_m2": 13.9, "asymmetry": 0.0, "isotope": "181Ta", "quadrupole_coupling_size_MHz": 1065, "highest_NQR_line_MHz": 228}, "In": {"Vzz_1e21_V_per_m2": -18.6, "asymmetry": 0.0, "isotope": "115In", "quadrupole_coupling_size_MHz": 347, "highest_NQR_line_MHz": 57.9}, "Al": {"Vzz_1e21_V_per_m2": -4.07, "asymmetry": 0.0, "Vzz_axis": "along c", "isotope": "27Al", "quadrupole_coupling_size_MHz": 14.4, "highest_NQR_line_MHz": 4.33}, "C": {"Vzz_1e21_V_per_m2": 0.21, "asymmetry": 0.0}}}, "ground_state": {"method": "r²SCAN", "program": "dft", "energy_above_hull_meV_per_atom": 39, "magnetic_order": "none"}, "notes_on_the_results": {"notes": ["By Löwdin's projections, Al's p orbital along the axis of Vzz holds 0.98 electrons, and the two across it 0.68 each on average. These counts move charge from anions to cations, so they compare only between sites with like neighbours, and to about 0.03 electron. In our tests such counts followed large changes of a gradient, but not always those of about 10%.", "At Ta1, Ta2, In and C, a coarser mesh of k-points may change the gradient by up to a quarter, or by 0.04 × 10²¹ V/m² where it is small."]}, "run_times": {"this_property": ["r²SCAN single point with electric field gradients (8 atoms, 4,056 k-points): 13 s on 16 vCPUs (AMD EPYC).", "r²SCAN single point with electric field gradients (8 atoms, 2,000 k-points): 24 s on 4 vCPUs (AMD EPYC).", "r²SCAN single point (8 atoms, 1,024 k-points): 18 s on 4 vCPUs (AMD EPYC).", "Together these used 6.3 vCPU-minutes."]}}